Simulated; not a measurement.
{"formula": "RuPt", "space_group": "R-3m", "property": "electric field gradients and quadrupole couplings", "method": {"name": "r²SCAN", "program": "dft", "known_error": "These runs use's own PAW data, which differ from the ground state's."}, "notes": ["The gradients are for atoms at rest. Vzz is the tensor's principal value of largest size. A coupling is the size of eQVzz/h, for the isotope's tabulated quadrupole moment Q (Stone, IAEA, INDC(NDS)-0833, 2021).", "Spin–orbit coupling is left out, which can move the gradients at and beside Pt. In our tests it moved some heavy elements' by next to nothing, and Bi's in Bi₂Se₃ by over half.", "We haven't compared a gradient at Pt with measurement, so the known error doesn't cover it."], "caution": "Some of these results are doubtful; see the notes after them.", "values": {"sites": {"Ru": {"Vzz_1e21_V_per_m2": 1.26, "asymmetry": 0.0, "isotope": "101Ru", "quadrupole_coupling_size_MHz": 14.0, "highest_NQR_line_MHz": 4.19}, "Pt": {"Vzz_1e21_V_per_m2": 4.51, "asymmetry": 0.0, "Vzz_axis": "along c"}}}, "structure": {"cell": {"a": 2.717, "c": 27.117}, "sites": [["Ru", "6c", 0, 0, 0.1292], ["Pt", "6c", 0, 0, 0.3778]], "relaxed_in": "r²SCAN", "starting_structure": "a calculated one from the Alexandria database"}, "ground_state": {"method": "r²SCAN", "program": "dft", "energy_above_hull_meV_per_atom": 26, "magnetic_order": "none"}, "notes_on_the_results": {"notes": ["By Löwdin's projections in the DFT code, Pt's d orbitals hold 8.93 electrons, and dxy + dx²−y² − (dxz + dyz)/2 − dz² is −0.08, with z along the axis of Vzz. These counts move charge from anions to cations, so they compare only between sites with like neighbours, and to about 0.03 electron. A positive imbalance makes Vzz more positive, but uneven p orbitals, which aren't counted, often outweigh it.", "The gradient at Pt is what is left of large parts that cancel.", "At Ru, a coarser mesh of k-points may change the gradient by up to a quarter, or by 0.04 × 10²¹ V/m² where it is small.", "The remaining notes are on the crystal's structure and ground state.", "The crystal lies 26 meV per atom above another structure of this formula, one from Alexandria in space group P4/nmm."]}, "run_times": {"this_property": ["r²SCAN single point with electric field gradients (4 atoms, 21,296 k-points): 3.2 min on 4 vCPUs (Intel Xeon).", "r²SCAN single point with electric field gradients on a coarser k-mesh as a check (4 atoms, 6,912 k-points): 64 s on 4 vCPUs (Intel Xeon).", "r²SCAN single point (4 atoms, 3,456 k-points): 23 s on 4 vCPUs (Intel Xeon).", "Together these used 19 vCPU-minutes."]}}